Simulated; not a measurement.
{"formula": "AgRu2(P2O7)2", "space_group": "P-1", "property": "magnetic moments under pressure", "method": {"name": "r²SCAN, from cells of slightly less and more volume with the shape and atoms relaxed, at 0 K", "program": "dft", "known_error": "In our tests of r²SCAN on three strongly magnetic metals, the net moment's fall with pressure was within 12% of the measured one in two of them, but three times too small in YFe₂, and in 29 crystals whose d ln m/d ln V was 1 or more, another meta-GGA found no magnetic order in half, and typically differed by a factor of two in the rest."}, "notes": ["The remaining notes are on the crystal's structure and ground state.", "Without a U, r²SCAN can turn an insulating oxide or halide with moments into a metal.", "r²SCAN can give a metal moments that are too large, or that the real one lacks, and can choose the wrong order."], "caution": "The crystal's structure or ground state is in some doubt; see the notes after the results.", "values": {"log_moment_slope_with_log_volume": null, "hydrostatic_bulk_modulus_GPa": null}, "structure": {"cell": {"a": 4.803, "b": 6.994, "c": 8.002, "alpha": 91.06, "beta": 92.6, "gamma": 105.75}, "sites": [["Ag", "1a", 0, 0, 0], ["Ru", "1b", 0, 0, 0.5], ["Ru", "1e", 0.5, 0.5, 0], ["P", "2i", 0.0212, 0.6266, 0.7547], ["P", "2i", 0.3822, 0.7643, 0.3015], ["O", "2i", 0.1347, 0.3264, 0.0915], ["O", "2i", 0.1182, 0.8033, 0.6473], ["O", "2i", 0.184, 0.9024, 0.3047], ["O", "2i", 0.2043, 0.5453, 0.3524], ["O", "2i", 0.278, 0.5478, 0.801], ["O", "2i", 0.3721, 0.1902, 0.5653], ["O", "2i", 0.4705, 0.7527, 0.1211]], "relaxed_in": "r²SCAN", "starting_structure": "a calculated one from the Open Quantum Materials Database"}, "ground_state": {"method": "r²SCAN", "program": "dft", "energy_above_hull_meV_per_atom": 0, "magnetic_order": "ferromagnetic"}, "notes_on_the_results": {"notes": ["Under pressure the structure rearranges, with atoms moving by up to 0.14 Å, so the numbers that follow may be far off, and don't count as results. With 2% less and more volume (steps of 0.02 in ln V), and the shape and atoms relaxed, in the same magnetic order, the pressure changes by +1.22 and −1.31 GPa, which is a bulk modulus of 63.4 GPa. Each 1% of volume changes a by 0.30%, b by −0.05% and c by 0.55%, and the angles too. The integral of the spin density's size, which is 0.15 μB per atom, changes by −0.12% when squeezed and by +0.09% when stretched, so d ln m/d ln V is 0.05. The net moment doesn't change.", "The remaining notes are on the crystal's structure and ground state.", "The ground state leaves out spin–orbit coupling, which is strong on Ru, and can change or remove the moments, and with them the order and any gap."]}, "run_times": {"this_property": ["r²SCAN relaxation in a fixed cell, 11 runs (21 atoms, 360 k-points, spin-polarised): from 98 s (3 steps) to 3.6 min (8 steps) on 16 vCPUs (AMD EPYC), summing to 28 min."]}}